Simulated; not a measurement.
{"property": "adsorption energy", "adsorbate": "NbF5", "adsorbate_name": "niobium pentafluoride", "adsorbate_formula": "F5Nb", "surface": "bare Cu(111)", "series": ["Adsorption of compounds of Nb on bare Cu(111), changing the ligands", "Adsorption of the compounds MF5 on bare Cu(111), changing the central atom M", "Adsorption of NbF5 on the metals, nitrides and oxides that meet in selective deposition, changing the surface"], "definition": "The energy of the slab with one adsorbate, less those of the relaxed clean slab and the free adsorbate, so that a negative one means binding. It has no zero-point, thermal or spin–orbit term.", "method": "Plane-wave PAW DFT, with a dipole correction and Gaussian smearing of 0.2 eV, extrapolated to none. r²SCAN+rVV10 relaxed the slabs at a cutoff of 570 eV with a shifted 2×2 mesh, and their energies are single points with a shifted 4×4 mesh. rev-vdW-DF2 and vdW-DF2 each relaxed the lowest structure and its references again, with no search of its own (so a looser form may be lower in it) and with the slab scaled to its own lattice, at 510 eV (570 for vdW-DF2). The free adsorbate is in a box, at Γ with 0.01 eV of smearing. The DFT code's cutoffs are the middle of a smooth edge, and its single points have its search for lower electronic states. The slab's runs have no spin, and that with the adsorbate was tested for a magnetic state.", "slab": "The slab was cut from the bulk crystal, with 4 atomic layers. The lowest 2 are held at the bulk's places. Its cell has 64 Cu, and one adsorbate on one side, which is 1.14 per nm².", "search": "The learned potential PET-MAD with D3 and another learned potential proposed poses from 208 starts and 48 further moves. DFT took a few steps in 10 trials, and went on to relax 4. The search was for the whole molecule, and didn't look for its reactions, whose products may lie much lower. Starts were put in contact, so a barrier may lie between the gas and a structure here.", "known_errors": "Against 16 measured energies of NH₃ and small organic molecules on Cu, Ag, Au and Pt, r²SCAN+rVV10 failed our check. It missed them by 0.22 eV on average (31% of their mean), always binding too strongly, and changes between like cases by 0.22 eV (42%). The other methods' errors in the energies were 11% in rev-vdW-DF2, 34% in vdW-DF2 and 55% in RPBE (4 cases). None of those adsorbates had F or Nb. Against the RPA on its own structures, on Cu, Ru, Mo and TiN, r²SCAN+rVV10 bound molecules more strongly by 0.42 eV on average (44%, in 38 cases), and atoms and radicals by 0.45 eV (12%, in 17). rev-vdW-DF2 did so by 21% and 13%. In 70 random cases, two searches that were at least as thorough as this one differed by over 0.05 eV in five (by up to 1.2 eV, or about 50%), and in a sixth only one of them found a minimum with the molecule whole. So a lower structure is missed in a few per cent or more. In 25 cases, 1.3 to 2 times the area moved the energy by 0.02 eV on average (1%), and 0.19 at most. On ten metallic faces two more held layers moved CO's and O's energies by 0.06 eV on average (2%), and by 0.13 at most.", "notes": ["The energies count from a single molecule, but its vapour can be largely dimers or larger clusters, from which it would bind less strongly."], "adsorption_energy_eV": {"r²SCAN+rVV10": -0.57, "rev-vdW-DF2": -0.29, "vdW-DF2": -0.29}, "agreement": "The 3 functionals agree on the sign. They span 0.28 eV, or 49% of r²SCAN+rVV10's value.", "log10_of_the_desorption_rate_per_s": {"about": "Only an estimate, which takes the binding energy for the barrier. Its prefactor of 1e16 per second is assumed, and could be off by two or three powers of ten. Each 0.1 eV of error in the energy is about another, and r²SCAN+rVV10 mostly binds too strongly, so the true rate is probably higher, and may lie outside the range. A reaction may come first.", "150 °C": {"r²SCAN+rVV10": 9, "range_over_the_functionals": [9, 13]}, "300 °C": {"r²SCAN+rVV10": 11, "range_over_the_functionals": [11, 13]}}, "in_r²SCAN+rVV10": {"geometry": {"about": "A bond here is a distance within 0.4 Å of the sum of two covalent radii, or 0.3 Å with H.", "binding": "Its Nb is bonded to 1 Cu of the surface.", "bonds_to_the_surface": {"adsorbate Nb (which had bonds to 5 F) to surface Cu": {"ang": [3.06], "bond_index_ICOBI": [0.15]}}, "height_of_its_lowest_F_over_the_outermost_Cu_ang": 2.49, "its_most_changed_bonds_free_and_adsorbed_ang": {"Nb–F": [[1.839, 1.891], [1.839, 1.886], [1.872, 1.893], [1.872, 1.877]]}, "largest_move_in_the_slab_but_for_H_ang": {"Cu": 0.04}, "shortest_distance_to_its_periodic_images_ang": 6.35}, "parts_of_the_energy_eV": {"straining_the_slab": 0.01, "straining_the_adsorbate": 0.43, "between_its_periodic_images_without_the_slab": 0.0, "joining_the_two_in_those_shapes": -1.01}, "rVV10's_term_within_the_whole_eV": -0.38, "bader_charges_e": {"net_on_the_adsorbate's_atoms": -0.27, "at_its_closest_bonds_before_and_after": {"adsorbate Nb (which had bonds to 5 F)": [3.08, 2.99], "surface Cu": [-0.03, -0.13]}}, "dipole_of_the_free_adsorbate_debye": 0.01, "work_function_clean_and_covered_eV": [4.93, 5.16], "d_band_centre_of_the_clean_site_from_the_fermi_level_eV": {"Cu": -2.6}, "vibrations": {"about": "Harmonic and unscaled. The slab is fixed but for atoms bonded to the adsorbate (unless 6.5 or more times as heavy as their partner), so some modes are partly the slab's. The zero-point change is with all of it fixed. The adsorbed list has only modes with over 12% of their kinetic energy on the adsorbate, so it may lack the Cu–Nb stretching against the surface, in which mostly the slab's lighter atom moves. Modes against the surface are rough, and those under 100 cm⁻¹ aren't listed.", "free_per_cm": [734, 734, 719, 701, 627, 272, 272, 247, 213, 213], "adsorbed_per_cm": [702, 652, 633, 623, 574, 270, 214, 211, 194, 157, 139, 133], "change_of_zero_point_energy_on_adsorption_eV": -0.02}, "structure": {"about": "In Å, from the slab's nearest atom, with z along the outward normal.", "cell_ang": [[10.07, 0.0, 0.0], [-5.035, 8.721, 0.0], [0.0, 0.0, 27.0]], "adsorbate": ["Nb 1.42 0.00 2.84", "F 3.29 0.00 2.67", "F -0.43 -0.01 2.48", "F 1.34 -0.04 4.68", "F 1.41 -1.87 2.56", "F 1.40 1.87 2.61"], "nearest_atoms_of_the_slab": ["Cu 0.00 0.00 0.00", "Cu 1.26 -2.18 0.02", "Cu 1.26 2.17 0.02", "Cu 2.50 0.00 -0.03", "Cu 5.03 0.00 -0.02", "Cu -2.53 0.00 -0.03", "Cu -1.27 -2.19 -0.03", "Cu -1.27 2.19 -0.03", "Cu 3.78 2.18 -0.02", "Cu 3.78 -2.19 -0.03", "Cu 2.51 -4.37 -0.02", "Cu 2.51 4.36 -0.02", "Cu -0.01 -4.36 -0.02", "Cu 0.00 4.36 -0.02"]}}, "as_the_other_functionals_relaxed_it": {"rev-vdW-DF2": {"lattice_longer_by_percent": 1.3, "binding": "Its Nb is near enough to the surface's Cu for a long or partial bond.", "distance_from_its_Nb_to_Cu_ang": 3.38}, "vdW-DF2": {"lattice_longer_by_percent": 5.4, "binding": "Its Nb is near enough to the surface's Cu for a long or partial bond.", "distance_from_its_Nb_to_Cu_ang": 3.56}}, "orbital_levels_from_the_vacuum_eV": {"about": "An empty level within 1.2 eV of the vacuum is left out.", "r²SCAN+rVV10": {"free_adsorbate": {"highest_filled": -10.69, "lowest_empty": -4.14}}}, "runs_below": "They are those on the slab with its adsorbate, and any that ran out of memory. The references' had like inputs, and are left out with their warnings. The first steps were stopped after six on purpose, which the DFT code can call a failure.", "run_times": ["relaxations with a learned potential, and not DFT (70 atoms): 15 s on one shared H100.", "search for poses with the learned potential PET-MAD-S 1.6.0 and D3 (70 atoms): 1,324 s on 16 vCPUs (AMD EPYC).", "r²SCAN+rVV10 first steps from several poses in the DFT code, 3 runs (70 atoms): 415 to 807 s each on 8 vCPUs (AMD EPYC).", "r²SCAN+rVV10 relaxation, 4 runs (70 atoms): 95 to 265 s each on 8 vCPUs (AMD EPYC, Intel Xeon).", "r²SCAN+rVV10 forces at displaced structures, for vibrations, in the DFT code (70 atoms): 4,625 s on 8 vCPUs (Intel Xeon).", "r²SCAN+rVV10 single point (70 atoms): 710 s on 32 vCPUs (AMD EPYC).", "r²SCAN+rVV10 single point (70 atoms): 257 s on 16 vCPUs (AMD EPYC).", "rev-vdW-DF2 relaxation (70 atoms): 175 s on 8 vCPUs (AMD EPYC).", "rev-vdW-DF2 single point (70 atoms): 59 s on 16 vCPUs (AMD EPYC).", "vdW-DF2 relaxation (70 atoms): 709 s on 8 vCPUs (AMD EPYC).", "vdW-DF2 single point (70 atoms): 93 s on 16 vCPUs (Intel Xeon)."]}